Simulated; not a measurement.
{"formula": "Y2Ni12P7", "space_group": "P-6", "property": "relaxed structure and formation energy", "method": {"name": "r²SCAN", "program": "dft", "known_error": "On compounds other than oxides and halides in our tests, it missed measured formation enthalpies by 0.06 eV per atom and volumes by 1.6% on average. Its competing phases and elements may have used any of our builds. Put on one zero, their energies agreed within 0.13 meV per atom in nine of ten, but about one magnetic run in fifty ended in another state."}, "notes": ["A learned potential took the relaxation's first steps, and DFT finished it. No distortion of lower symmetry was looked for, except any that an order of spins or orbitals brings, so the crystal may be unstable against one.", "The hull is built from a list of measured and predicted phases of these elements, in the same method. Most of those were relaxed by a learned potential and then loosely by DFT, which in a few left the potential's cell as it was.", "In our tests the cohesive energies of 22 transition metals missed by 0.4 eV per atom on average, and a compound carries its elements' errors in proportion.", "The states at the Fermi level are averaged over about 0.1 eV.", "A label such as Y1 counts that element's sites, in the structure's order.", "The formation energy is relative to hcp Y (ferromagnetic in r²SCAN, unlike the real metal; the moments lower that metal by about 40 meV per Y atom), ferromagnetic fcc Ni and black P (measured enthalpies usually start from red P or else from white P, which lies higher).", "Our list of phases has no other structure of this formula, so none was compared."], "values": {"formation_energy_eV_per_atom": -0.808, "energy_above_hull_meV_per_atom": 0, "cohesive_energy_eV_per_atom": 4.99, "band_gap_eV": 0.0, "states_at_fermi_level_per_eV_per_atom": 0.47, "unenhanced_sommerfeld_coefficient_mJ_per_K2_per_mol_of_atoms": 1.11, "density_g_per_cm3": 7.12, "volume_Å3_per_atom": 12.2, "magnetic_order": "none", "dimensions_of_bonding": 3, "is_polar": false, "nearest_neighbours_Å": {"Ni–P": 2.13, "Y–P": 2.85}, "neighbours": {"Y1": "6 P at 2.87 Å, 12 Ni (6 at 2.99, 3 at 3.06 and 3 at 3.19 Å) and 2 Y at 3.67 Å [YP₆ trigonal prism; 3 more P at 3.70 Å]", "Y2": "6 P at 2.85 Å, 9 Ni (6 at 2.94 and 3 at 3.09 Å) and 2 Y at 3.67 Å [YP₆ trigonal prism; 3 more P at 3.69 Å]", "Ni1 and Ni3": "4 P at 2.23 to 2.33 Å, 5 Ni at 2.47 to 2.81 Å and 3 Y at 2.94 to 3.19 Å [NiP₄ tetrahedron, angles 105 to 115°]", "Ni2": "4 P (1 at 2.13, 1 at 2.20 and 2 at 2.31 Å), 7 Ni at 2.47 to 2.68 Å and 1 Y at 3.06 Å [NiP₄ tetrahedron, angles 98 to 114°]", "Ni4": "5 P (1 at 2.27, 2 at 2.48 and 2 at 2.56 Å) and 9 Ni at 2.62 to 2.88 Å", "P1": "9 Ni (3 at 2.13 and 6 at 2.48 Å)", "P2": "7 Ni (5 at 2.20 to 2.27 and 2 at 2.56 Å) and 2 Y at 2.85 Å", "P3": "7 Ni at 2.25 to 2.33 Å and 2 Y at 2.87 Å"}, "lowest_mixture_of_other_formulas": [{"formula": "Y6Ni20P13", "space_group": "P-6", "share_of_atoms": 0.619, "formation_energy_eV_per_atom": -0.968, "structure_is_from": "the Materials Project"}, {"formula": "Ni2P", "space_group": "Fm-3m", "share_of_atoms": 0.381, "formation_energy_eV_per_atom": -0.524, "structure_is_from": "Alexandria"}], "energy_above_that_mixture_meV_per_atom": -9}, "structure": {"cell": {"a": 8.977, "c": 3.671}, "sites": [["Y", "1a", 0, 0, 0], ["Y", "1d", "1/3", "2/3", 0.5], ["Ni", "3j", 0.0994, 0.3945, 0], ["Ni", "3j", 0.3929, 0.211, 0], ["Ni", "3k", 0.0475, 0.7635, 0.5], ["Ni", "3k", 0.5468, 0.1203, 0.5], ["P", "1e", "2/3", "1/3", 0], ["P", "3j", 0.0737, 0.6295, 0], ["P", "3k", 0.2633, 0.0384, 0.5]], "relaxed_in": "r²SCAN", "before_relaxation": {"source": "a calculated one from the Materials Project", "space_group": "P-6", "cell": {"a": 9.019, "c": 3.67}, "sites": [["Y", "1a", 0, 0, 0], ["Y", "1d", "1/3", "2/3", 0.5], ["Ni", "3j", 0.1004, 0.3932, 0], ["Ni", "3j", 0.3928, 0.2114, 0], ["Ni", "3k", 0.0486, 0.7637, 0.5], ["Ni", "3k", 0.544, 0.1161, 0.5], ["P", "1e", "2/3", "1/3", 0], ["P", "3j", 0.0733, 0.6269, 0], ["P", "3k", 0.2618, 0.0391, 0.5]]}}, "notes_on_the_results": {"notes": ["Through its 6 P, each Y shares faces with 2 Y, edges with 12 Ni, and corners with 18 Ni. Through their 4 P, Ni1 and Ni3 each share edges with 3 Y and 5 Ni, and corners with 2 Y and 14 Ni (Ni–P–Ni 105 to 147°). Through its 4 P, Ni2 shares edges with 1 Y and 7 Ni, and corners with 4 Y and 12 Ni (Ni–P–Ni 105 to 147°). Through its 5 P, Ni4 shares edges with 1 Y and 11 Ni, and corners with 4 Y and 12 Ni (Ni–P–Ni 109 to 141°).", "The Ni₂P in the mixture lies 33 meV per atom below a measured form, which is in space group P-62m (COD 1537576).", "The relaxed crystal is itself among the listed phases, one from the Materials Project, and the Materials Project or the COD lists a sample in its space group.", "No lower state came from starting with parallel spins."]}, "run_times": {"relaxation_and_ground_state": ["The learned potential PET-OMat, first guess at the structure, which DFT may not use (21 atoms): 11 s on 4 vCPUs (Intel Xeon).", "r²SCAN single point, 5 runs (21 atoms): from 17 s (160 k-points, light settings) to 3.4 min (160 k-points, spin-polarised, light settings) on 4 vCPUs, summing to 6.2 min.", "r²SCAN relaxation (21 atoms, 160 k-points, 5 steps): 39 s on 4 vCPUs (AMD EPYC 9R45).", "r²SCAN single point with band energies (21 atoms, 275 k-points, bands at 132 k-points): 80 s on 4 vCPUs (AMD EPYC 9R45).", "Together these used 33 vCPU-minutes."]}}